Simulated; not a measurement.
{"formula": "LiGaZrCl6", "space_group": "P-31c", "property": "electric field gradients and quadrupole couplings", "method": {"name": "r²SCAN+rVV10", "program": "dft", "known_error": "In our tests on 74 crystals, 83 quadrupole couplings of various elements lay typically 10% from the measured ones, and within 25% four times in five, though small ones can be far off."}, "notes": ["The gradients are for atoms at rest. Vzz is the tensor's principal value of largest size. A coupling is the size of eQVzz/h, for the isotope's tabulated quadrupole moment Q (Stone, IAEA, INDC(NDS)-0833, 2021).", "The remaining notes are on the crystal's structure and ground state.", "The gap of a halide in r²SCAN+rVV10 is typically 25 to 35% too narrow, by our tests."], "values": {"sites": {"Li": {"Vzz_1e21_V_per_m2": -0.008, "asymmetry": 0.0, "isotope": "7Li", "quadrupole_coupling_size_MHz": 0.0077, "highest_NQR_line_MHz": 0.0038}, "Ga": {"Vzz_1e21_V_per_m2": -0.27, "asymmetry": 0.0, "isotope": "69Ga", "quadrupole_coupling_size_MHz": 1.1, "highest_NQR_line_MHz": 0.549}, "Zr": {"Vzz_1e21_V_per_m2": -0.125, "asymmetry": 0.0, "isotope": "91Zr", "quadrupole_coupling_size_MHz": 0.531, "highest_NQR_line_MHz": 0.159}, "Cl": {"Vzz_1e21_V_per_m2": 5.83, "asymmetry": 0.51, "Vzz_axis": "at 14° to its shortest bond (to Zr)", "isotope": "35Cl", "quadrupole_coupling_size_MHz": 11.5, "highest_NQR_line_MHz": 6.0}}}, "structure": {"cell": {"a": 6.499, "c": 12.544}, "sites": [["Li", "2c", "1/3", "2/3", 0.25], ["Ga", "2b", 0, 0, 0], ["Zr", "2d", "2/3", "1/3", 0.25], ["Cl", "12i", 0.0076, 0.3723, 0.6361]], "relaxed_in": "r²SCAN+rVV10", "starting_structure": "a calculated one from the Alexandria database"}, "ground_state": {"method": "r²SCAN+rVV10", "program": "dft", "energy_above_hull_meV_per_atom": 36, "magnetic_order": "none"}, "notes_on_the_results": {"notes": ["By Löwdin's projections, Cl's p orbital along the axis of Vzz holds 1.73 electrons, and the two across it 1.86 each on average. These counts move charge from anions to cations, so they compare only between sites with like neighbours, and to about 0.03 electron. In our tests an imbalance of under 0.2 electron followed the gradient poorly."]}, "run_times": {"this_property": ["r²SCAN+rVV10 single point with electric field gradients (18 atoms, 108 k-points): 12 s on 16 vCPUs (Intel Xeon).", "r²SCAN+rVV10 single point (18 atoms, 108 k-points): 9 s on 16 vCPUs (Intel Xeon).", "Together these used 5.6 vCPU-minutes."]}}